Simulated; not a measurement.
{"formula": "K3NaZr2Te6", "space_group": "C2/m", "property": "orbital make-up of the electronic states", "method": {"name": "r²SCAN+rVV10, with Löwdin's projections of the states", "program": "our DFT code", "known_error": "In our tests on 61 crystals, our DFT code and VASP agreed within 0.05 eV on a centre and 1 point on a share nine times in ten, but another choice of orbitals often changes a share by 10 to 60% of itself, and typically moves a centre by 0.1 eV, or by 0.3 for an early metal's d and 0.7 for a metal's p."}, "notes": ["Our DFT code projects the states on free atoms' orbitals, made orthogonal by Löwdin's method, and our own script averages over energy, so counts and shares are approximate.", "A shell's centre is the mean energy of the middle 80% of its filled states, over all its element's atoms, and its marks are the means around their 10% and 90% points. Its count includes its share of the bonds, so a formally empty shell has one too.", "Energies are from the valence-band top, and states are counted down to −17 eV. A shell may have gaps between its marks, so its centre is a mean and needn't be a level. Weight in a distant band can pull a mark far out, and the centre too.", "The shares of the highest filled and the lowest empty state are means over any states that are degenerate with them. Those within 0.3 eV can differ, since a flatter band nearby can outweigh that state.", "The rest of the states lies in shells that aren't named, such as most elements' outer s, or in no orbital, as between the atoms. Most metals' empty p shells aren't projected on, so their neighbours' counts and shares take in part of that weight.", "These states are calculated without spin–orbit coupling, which would split Te 5p.", "The remaining notes are on the crystal's structure and ground state.", "Without spin–orbit coupling, a narrow gap in r²SCAN+rVV10 of a compound of Sb, Te, Hg or Tl can be too wide as well as too narrow.", "With spin–orbit coupling a gap in r²SCAN+rVV10 is usually too narrow, so it needn't be nearer the real one than the gap without."], "values": {"filled_shells": {"K 3p": {"electrons_per_atom": 6.0, "centre_eV": -14.04, "lower_mark_eV": -14.1, "upper_mark_eV": -14.0}, "Zr 4d": {"electrons_per_atom": 2.7, "centre_eV": null, "lower_mark_eV": null, "upper_mark_eV": -1.2}, "Te 5s": {"electrons_per_atom": 1.8, "centre_eV": -10.35, "lower_mark_eV": -10.8, "upper_mark_eV": -9.6}, "Te 5p": {"electrons_per_atom": 4.8, "centre_eV": -1.9, "lower_mark_eV": -3.2, "upper_mark_eV": -0.6}}, "shares_within_0.3_eV_of_the_valence_band_top_percent": {"Te 5p": 93, "Zr 4d": 4, "the rest": 2}, "shares_within_0.3_eV_of_the_conduction_band_bottom_percent": {"Zr 4d": 78, "Te 5p": 13, "Te 5s": 1, "the rest": 9}, "shares_of_the_highest_filled_state_percent": {"Te 5p": 97, "Zr 4d": 2, "the rest": 1}, "shares_of_the_lowest_empty_state_percent": {"Zr 4d": 71, "Te 5p": 10, "Te 5s": 2, "the rest": 17}}, "structure": {"cell": {"a": 7.567, "b": 13.126, "c": 8.405, "beta": 107.47}, "sites": [["K", "2a", 0, 0, 0], ["K", "4g", 0, 0.3444, 0], ["Na", "2d", 0, 0.5, 0.5], ["Zr", "4h", 0, 0.169, 0.5], ["Te", "4i", 0.2093, 0, 0.7003], ["Te", "8j", 0.2511, 0.1795, 0.293]], "relaxed_in": "r²SCAN+rVV10", "starting_structure": "a calculated one from the Open Quantum Materials Database"}, "ground_state": {"method": "r²SCAN+rVV10", "program": "our DFT code", "energy_above_hull_meV_per_atom": 0, "magnetic_order": "none"}, "notes_on_the_results": {"notes": ["Part of Zr 4d lies far down, among the s bands, which pull its lower mark down to −6.7 eV, and can pull its centre too, which comes out at −2.42 eV, so neither is given as a value.", "The highest energy at which K 3p holds most of the states is −13.95 eV, and the next band begins 2.70 eV above that."]}, "run_times": {"this_property": ["Our DFT code, r²SCAN+rVV10 single point with density of states (12 atoms, 48 k-points, 567-point k-mesh for the density of states): 35 s on 16 vCPUs (Intel Xeon)."]}}